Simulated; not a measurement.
{"subject": "a clean grain boundary", "material": "Re (hcp)", "boundary": "(20-21)[1-210] symmetric tilt boundary", "method": "Plane-wave PAW DFT in our DFT code, at 0 K, without vibrations or spin–orbit coupling. The cell is a periodic bicrystal of 40 atoms, with two equivalent boundaries about 12 Å apart. r²SCAN relaxed its atoms (to 0.01 eV/Å, from a shaken start in place of the program's test for saddles) and its third vector, with the other two held at r²SCAN's bulk lattice. The boundary's energy is the bicrystal's excess over the perfect crystal, on the same k-points in the plane. The work of separation is the energy to part one boundary into two faces in the same repeat, so it has no plastic work and no larger reconstruction. The faces are as the cut leaves them, and may keep part of the boundary. r²SCAN relaxed the faces on a coarser mesh, and their energy is on the bicrystal's. The values in PBEsol and RPBE are single points on r²SCAN's structures, scaled evenly to each method's own bulk volume. The bicrystal's mesh has 128 k-points, a Gaussian smearing of 0.15 eV is extrapolated to none, and the smooth cutoff's middle is 450 eV in r²SCAN, 450 eV in PBEsol and 450 eV in RPBE. The search for lower electronic states was on for these energies.", "search": "Potentials only proposed the structures. 3,169 trials, many with annealing, varied the grains' slide and the boundary's number of atoms, in repeats of up to 3 coincidence cells. Most ran on the learned potential NEP89, and the learned potential PET-MAD ranked the best. The first two searches, which were independent, ended on the same energy. r²SCAN relaxed 5 candidates, and this is the lowest that ended soundly, or the simplest within 0.003 J/m² plus 0.7% of it. The cut is the weakest that the potential found among 25 flat and wavy ones.", "lab_check": "This sort missed its lab check, of clean boundaries in metals. The median of three of our higher-energy boundaries stood for a polycrystal. The energies were measured hot, and ours are at 0 K. Works of separation are unchecked.", "our_tests": "These are of samples from all our crystals. Of 62 boundaries searched again, about three times as long and from other seeds, 4 fell by 3 to 5% in energy and no other by over 1%. In 30, grains 1.7 times as thick changed the energy by 1.3% on average (at most 6.5%), and the excess volume by 0.03 Å (10% of its mean). Relaxing 13 again, with no symmetry and the program's own tolerances and test for saddles, left 12 within 0.5%, while one grain of the other transformed. On six, VASP's r²SCAN was within 3% of our DFT code's in the work of separation, and in the energy within 4%, or 0.003 J/m² for a twin of 0.02.", "geometry": {"relation": "The upper grain is the lower one turned by 180° about the boundary's normal.", "disorientation_deg": 30, "lower_grain's_directions": {"x": "[1-210]", "y": "[10-1-4]"}, "r²SCAN_lattice_constants_A": [2.758, 2.758, 4.462], "in_series": ["symmetric tilt about [1-210], at 150° (the tilt angle, which is 0° on (0001))", "twins by 180° about the boundary's normal"]}, "boundary_energy_J_m2": {"r²SCAN": 0.938, "PBEsol": 1.018, "RPBE": 0.908}, "work_of_separation_J_m2": {"r²SCAN": 5.87, "PBEsol": 6.14, "RPBE": 5.1}, "agreement": "The methods agree on the sign of the boundary's energy, and span 12% of r²SCAN's value. The methods agree on the sign of the work of separation, and span 18% of r²SCAN's value.", "r²SCAN_plain_faces": {"about": "r²SCAN relaxed the perfect crystal's slab, 14 Å thick or more and in its smallest repeat, at the flat cut on this plane that the potential found weakest. Where the grains' planes differ, it's the mean of their two slabs. The work to those faces is the work of that cleaving less the boundary's energy.", "work_of_cleaving_the_perfect_crystal_J_m2": 6.81, "work_of_separation_to_those_faces_J_m2": 5.87}, "r²SCAN_form": {"about": "A bond joins atoms within 3.32 Å. An atom is disturbed if its nearest shells, of twelve or more atoms, lie, as a root mean square, over a tenth of the shortest bond from their places in either grain. A hole's radius is the distance from its middle to the nearest nucleus. Counts are for one boundary.", "excess_volume_A3_per_A2": 0.08, "repeat_in_coincidence_cells": 1, "repeat's_area_A2": 25.5, "the_boundary's_plane_is": "no mirror or glide plane", "disturbed_atoms_per_nm2": 23.5, "net_bonds_missing_per_nm2": 3.9, "bonds_cut_in_separation_per_nm2": 47.1, "shortest_distances_A": {"bicrystal": {"Re–Re": 2.47}, "bulk": {"Re–Re": 2.74}}, "roomiest_hole's_radius_A": {"bicrystal": 1.95, "bulk": 1.94}}, "r²SCAN_sites": {"about": "The 11 most disturbed of the boundary's unlike sites, and then the bulk's.", "columns": ["element", "height_over_the_boundary_A", "in_each_repeat", "bonds", "shortest_bond_A", "mean_bond_A", "voronoi_volume_A3", "bader_charge_e"], "rows": [["Re", 0.3, 1, 12, 2.56, 2.75, 14.5, -0.03], ["Re", 0.29, 1, 12, 2.71, 2.81, 15.7, 0.05], ["Re", -0.96, 1, 11, 2.47, 2.73, 14.7, -0.05], ["Re", -0.98, 1, 12, 2.67, 2.81, 15.5, 0.04], ["Re", 1.37, 1, 12, 2.47, 2.8, 15.1, -0.01], ["Re", 1.65, 1, 11, 2.56, 2.72, 14.7, -0.01], ["Re", -2.21, 1, 12, 2.57, 2.76, 14.7, -0.02], ["Re", -1.95, 1, 12, 2.6, 2.76, 14.8, -0.01], ["Re", 2.51, 1, 12, 2.65, 2.75, 14.6, 0.0], ["Re", 2.64, 1, 12, 2.63, 2.77, 14.9, -0.02], ["Re", -3.18, 1, 12, 2.66, 2.74, 14.5, 0.0], ["Re", "bulk", null, 12, 2.74, 2.75, 14.7, 0.0]]}, "r²SCAN_structure": {"about": "The relaxed bicrystal, in Cartesian Å. One boundary lies at z = 11.62, and the other at about 0.", "cell": [[2.758, 0.0, 0.0], [-1.379, 9.238, 0.0], [0.0, 0.0, 23.236]], "atoms": ["Re 0.59 4.24 0.29", "Re 2.02 1.88 0.30", "Re 0.29 6.95 1.37", "Re -1.04 9.23 1.65", "Re 0.50 2.65 2.51", "Re 1.87 4.97 2.64", "Re -0.97 7.55 3.71", "Re 1.79 0.66 3.90", "Re 1.84 3.25 4.81", "Re 0.46 5.57 5.00", "Re 0.43 8.18 6.00", "Re 0.43 1.27 6.18", "Re 0.46 3.87 7.11", "Re -0.91 6.22 7.32", "Re -0.96 8.79 8.34", "Re 1.78 1.88 8.44", "Re 1.90 4.52 9.41", "Re 0.54 6.81 9.67", "Re 1.71 0.25 10.64", "Re 0.29 2.59 10.66", "Re 0.79 4.99 11.90", "Re -0.64 7.36 11.92", "Re 1.09 2.29 12.98", "Re 2.42 0.01 13.27", "Re 0.88 6.58 14.12", "Re -0.49 4.27 14.26", "Re 2.35 1.69 15.33", "Re -0.41 8.58 15.51", "Re -0.46 5.99 16.42", "Re 0.92 3.67 16.62", "Re 0.95 1.06 17.62", "Re 0.95 7.96 17.80", "Re 0.92 5.37 18.73", "Re 2.29 3.02 18.94", "Re 2.34 0.45 19.96", "Re -0.40 7.36 20.06", "Re -0.52 4.72 21.02", "Re 0.84 2.43 21.29", "Re -0.33 8.98 22.25", "Re 1.09 6.64 22.28"]}, "run_times": ["search for the boundary's low forms, on the learned potential NEP89 (in LAMMPS) and the learned potential PET-MAD, 2 runs: 247 to 786 s each on 16 vCPUs (AMD EPYC).", "r²SCAN relaxation of the bulk, in our DFT code (2 atoms): 26 s on 16 vCPUs (AMD EPYC).", "r²SCAN relaxation of one form of the boundary, with single points of it and of the perfect crystal, in our DFT code, 5 runs (40 to 48 atoms): 209 to 617 s each on 16 vCPUs (AMD EPYC, AMD EPYC 9755, Intel Xeon).", "r²SCAN single points of the bicrystal and the perfect crystal, in our DFT code (40 atoms): 635 s on 16 vCPUs (AMD EPYC).", "search for the weakest cut, on the learned potential PET-MAD (40 atoms): 69 s on 16 vCPUs (AMD EPYC).", "r²SCAN relaxation and single point of the cleaved cell, in our DFT code, 2 runs (26 to 40 atoms): 283 to 1,022 s each on 16 vCPUs (AMD EPYC, Intel Xeon 6975P-C).", "PBEsol relaxation of the bulk, in our DFT code (2 atoms): 17 s on 16 vCPUs (AMD EPYC).", "PBEsol single points of the bicrystal and the perfect crystal, in our DFT code (40 atoms): 543 s on 16 vCPUs (Intel Xeon).", "PBEsol single point of the cleaved cell, in our DFT code (40 atoms): 412 s on 16 vCPUs (Intel Xeon).", "RPBE relaxation of the bulk, in our DFT code (2 atoms): 18 s on 16 vCPUs (AMD EPYC).", "RPBE single points of the bicrystal and the perfect crystal, in our DFT code (40 atoms): 467 s on 16 vCPUs (Intel Xeon).", "RPBE single point of the cleaved cell, in our DFT code (40 atoms): 462 s on 16 vCPUs (AMD EPYC).", "search for the perfect crystal's weakest flat cut, on the learned potential PET-MAD (26 atoms): 38 s on 8 vCPUs (AMD EPYC)."]}